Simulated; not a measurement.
{"formula": "LaCuMgSe3", "space_group": "P2_1/m", "property": "lattice thermal conductivity", "of": {"temperature_K": 300}, "method": {"name": "the phonons' Boltzmann equation with three-phonon, four-phonon and isotope scattering, and wave-like tunnelling between branches, on forces from r²SCAN", "program": "The DFT code, phono3py 4.13 and FourPhonon 1.3, with our own scripts for the force constants", "known_error": "In our test of r²SCAN near 300 K on 44 crystals that are bonded in three dimensions, it lay typically 13% above single crystals' measured values and 50% above polycrystals', and one in ten was off by a factor of 2."}, "notes": ["The crystal is taken as perfectly ordered, and any mixing of its elements on one kind of site, as in a solid solution, would usually lower the conductivity, and greatly if their masses differ widely.", "The conductivity is a mean over directions, for the perfect lattice as it is at 0 K, whether or not that survives to this temperature.", "The force constants were fitted to the forces in 118 randomly displaced supercells, with Born charges found by perturbation theory with r²SCAN.", "The strongest bonds set the cubic forces' share, which says little of a loosely held atom.", "The carriers' medians are weighted by the heat that each mode carries, and that of the free path needn't be the product of the other two. These medians follow whichever modes still carry the heat, so more scattering can raise them.", "Branches are counted from the lowest at each wavevector.", "The phonons' mesh has 735 wavevectors, and a listed mode's share of the heat is that of all its equivalent wavevectors together. The modes nearest Γ also stand for the longer waves that the mesh misses, so their shares, and those of the lowest frequencies, depend on the mesh.", "Tunnelling between branches is in the conductivity, and is left out of the shares of the heat and of the medians.", "An element's sites are numbered in the order in which the structure lists them.", "Wavevectors q are in the reciprocal axes of the conventional cell.", "The remaining notes are on the crystal's structure and ground state.", "r²SCAN puts Cu's and Ag's filled d levels too high, so such a compound's gap is typically 0.6 to 1.1 eV too narrow, and can close."], "structure": {"cell": {"a": 8.068, "b": 4.011, "c": 8.76, "beta": 103.18}, "sites": [["La", "2e", 0.1872, 0.25, 0.2431], ["Cu", "2e", 0.0754, 0.25, 0.577], ["Mg", "2e", 0.6607, 0.25, 0.1537], ["Se", "2e", 0.1022, 0.25, 0.8629], ["Se", "2e", 0.5688, 0.25, 0.8414], ["Se", "2e", 0.7611, 0.25, 0.478]], "relaxed_in": "r²SCAN", "starting_structure": "a calculated one from the Alexandria database"}, "values": {"conductivity_W_per_m_K": 1.8, "conductivity_by_axis_W_per_m_K": {"a": 1.4, "b": 2.4, "c": 1.7}, "principal_conductivities_W_per_m_K": [1.3, 1.8, 2.4], "isotopically_pure_conductivity_W_per_m_K": 1.8, "conductivity_in_100_nm_grains_W_per_m_K": 1.3, "conductivity_by_axis_within_one_100_nm_grain_W_per_m_K": {"a": 0.92, "b": 2.0, "c": 1.1}, "frequency_below_which_heat_is_carried_in_100_nm_grains_cm-1": {"50%": 49, "90%": 138}, "percent_of_heat_by_the_lowest_three_branches_in_100_nm_grains": 63, "lattice_thermal_diffusivity_mm2_per_s": 1.1, "isochoric_heat_capacity_MJ_per_m3_K": 1.73, "heat_carriers": {"median_free_path_nm": 24, "median_speed_km_per_s": 2.1, "median_lifetime_ps": 10, "percent_of_heat_capacity_that_carries_half_the_heat": 0.63}, "frequency_below_which_heat_is_carried_cm-1": {"50%": 35, "90%": 119}, "percent_of_heat_by_frequency_cm-1": {"0 to 20": 19, "20 to 40": 37, "40 to 60": 18, "60 to 80": 9, "80 to 100": 5, "100 to 120": 3, "120 to 140": 3, "140 to 160": 3, "over 160": 3}, "percent_of_heat_by_branch": {"1": 28, "2": 21, "3": 25, "4": 4, "5": 2, "6": 3, "7 to 36": 18}, "modes_that_carry_the_most_heat": [{"branch": 1, "at": "q = (0, 0, 1/7)", "equivalent_wavevectors": 2, "frequency_cm-1": 13, "speed_km_per_s": 2.2, "lifetime_ps": 230, "percent_of_heat": 5.1}, {"branch": 3, "at": "q = (1/7, 0, −1/7)", "equivalent_wavevectors": 2, "frequency_cm-1": 32, "speed_km_per_s": 4.2, "lifetime_ps": 44, "percent_of_heat": 3.5}, {"branch": 1, "at": "q = (1/7, 0, 0)", "equivalent_wavevectors": 2, "frequency_cm-1": 14, "speed_km_per_s": 2.3, "lifetime_ps": 120, "percent_of_heat": 3.2}, {"branch": 3, "at": "q = (0, 1/15, 0)", "equivalent_wavevectors": 2, "frequency_cm-1": 26, "speed_km_per_s": 4.7, "lifetime_ps": 32, "percent_of_heat": 3.1}, {"branch": 3, "at": "q = (1/7, 0, 0)", "equivalent_wavevectors": 2, "frequency_cm-1": 21, "speed_km_per_s": 3.2, "lifetime_ps": 59, "percent_of_heat": 2.9}, {"branch": 3, "at": "q = (0, 1/15, 1/7)", "equivalent_wavevectors": 4, "frequency_cm-1": 34, "speed_km_per_s": 4.2, "lifetime_ps": 20, "percent_of_heat": 2.7}, {"branch": 1, "at": "q = (1/7, 1/15, 0)", "equivalent_wavevectors": 4, "frequency_cm-1": 18, "speed_km_per_s": 2.2, "lifetime_ps": 66, "percent_of_heat": 2.5}, {"branch": 2, "at": "q = (0, 0, 1/7)", "equivalent_wavevectors": 2, "frequency_cm-1": 13, "speed_km_per_s": 2.3, "lifetime_ps": 86, "percent_of_heat": 2.0}], "heat_capacity_weighted_anharmonic_linewidth_percent_of_frequency": 3.8, "cubic_forces_at_classical_thermal_displacements_percent_of_harmonic": 21, "four_phonon_percent_of_heat_carrying_phonons_scattering": 7, "tunnelling_percent_of_conductivity": 10}, "ground_state": {"method": "r²SCAN", "program": "dft", "energy_above_hull_meV_per_atom": 12, "magnetic_order": "none"}, "notes_on_the_results": {"notes": ["The direction of the lowest principal value lies 15° from the normal to b and c.", "The conductivity would be 8% higher without four-phonon scattering, and unchanged in the relaxation-time approximation.", "Our own correction for the longest sound waves, which phono3py's mesh samples poorly, gives 14% of the conductivity.", "The grains' walls are taken to scatter every phonon. The conductivity in grains includes 0.19 W/(m K) of tunnelling, which was calculated again with the walls' scattering added to the modes' widths. The values by axis within one grain include tunnelling.", "Tunnelling isn't calculated again for the mean values without four-phonon scattering and with one isotope of each element, but is held at 0.19 W/(m K).", "By the fitted force constants, the lowest optical mode at Γ is 54 cm⁻¹, moving the atoms mostly along a, with 45% of its kinetic energy on Se (33% on Se3), 36% on Cu and 18% on La; and the lowest mode of the waves that double the cell, at q = (1/2, 0, 1/2), is 27 cm⁻¹, with 58% of its kinetic energy on Se (37% on Se3 and 16% on Se2) and 34% on Cu. Under 40 cm⁻¹ the fit can be off by tens of cm⁻¹, and can hide a weak instability. A mode can be low because its atoms are heavy, so these shares needn't show which atom is held most loosely.", "A separate calculation of its harmonic spectrum, by frozen waves, found no imaginary mode at its own wavevectors."]}, "run_times": {"this_property": ["Drawing of randomly displaced supercells: 1 s on 4 vCPUs (AMD EPYC).", "r²SCAN single point, 88 runs: from 10 s (60 atoms, 4 k-points) to 48 s (60 atoms, 18 k-points) on 16 vCPUs (AMD EPYC), summing to 29 min.", "r²SCAN single point, 34 runs: from 26 s to 42 s (both of those: 36 atoms, 2×2×2 k-mesh) on 4 vCPUs (AMD EPYC), summing to 21 min.", "r²SCAN DFPT permittivity and Born charges with their ground state (12 atoms, 80 k-points, further k-points of its own for the field's response): 89 s on 16 vCPUs (AMD EPYC).", "phono3py and FourPhonon, phonon Boltzmann transport with three-phonon scattering and randomly sampled four-phonon processes, after a fit of force constants to given forces (12 atoms, 735 three-phonon q-points): 4.9 min on 16 vCPUs (AMD EPYC).", "Together these used 11 vCPU-hours."]}}